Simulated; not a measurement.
{"formula": "NbFeRhZn", "space_group": "F-43m", "property": "relaxed structure and formation energy", "method": {"name": "r²SCAN", "program": "dft", "known_error": "On magnetic metals in our tests, it missed measured formation enthalpies by 0.08 eV per atom and volumes by 2% on average. Its competing phases and elements may have used any of our builds. Put on one zero, their energies agreed within 0.13 meV per atom in nine of ten, but about one magnetic run in fifty ended in another state."}, "notes": ["A learned potential took the relaxation's first steps, and DFT finished it. No distortion of lower symmetry was looked for, except any that an order of spins or orbitals brings, so the crystal may be unstable against one.", "The hull is built from a list of measured and predicted phases of these elements, in the same method. Most of those were relaxed by a learned potential and then loosely by DFT, which in a few left the potential's cell as it was.", "In our tests the cohesive energies of 22 transition metals missed by 0.4 eV per atom on average, and a compound carries its elements' errors in proportion.", "The states at the Fermi level are averaged over about 0.1 eV.", "Our list of phases has no other structure of this formula, so none was compared.", "r²SCAN puts the magnetic metals Cr, Fe and Co too low in energy beside many of their compounds, so one that has been made can seem unstable, most of all where that element is among its competing phases. In our tests, the formation energies of CoSb, Co₂P, Zr₂Co, HfCo₂, FeGe, FeSi and Cr₃Si lay about 0.1 to 0.2 eV per atom above measured ones, but those of Pt's alloys with Cr or Fe (CrPt₃, FePt, FePt₃ and Fe₃Pt) lay about as far below.", "r²SCAN can give a metal moments that are too large, or that the real one lacks, and can choose the wrong order."], "caution": "Some of these results are doubtful; see the notes after them.", "values": {"formation_energy_eV_per_atom": -0.245, "energy_above_hull_meV_per_atom": 103, "cohesive_energy_eV_per_atom": 4.75, "band_gap_eV": 0.0, "states_at_fermi_level_per_eV_per_atom": 0.54, "unenhanced_sommerfeld_coefficient_mJ_per_K2_per_mol_of_atoms": 1.28, "density_g_per_cm3": 9.35, "volume_Å3_per_atom": 14.07, "magnetic_order": "antiferromagnetic", "kind_of_order_is_decided_in_this_method": true, "net_moment_μB_per_formula_unit": 0.0, "dimensions_of_bonding": 3, "is_polar": false, "nearest_neighbours_Å": {"Fe–Zn": 2.63, "Nb–Fe": 2.63, "Rh–Zn": 2.63}, "neighbours": {"Nb": "4 Fe at 2.63 Å, 4 Rh at 2.63 Å and 6 Zn at 3.04 Å", "Fe": "4 Nb at 2.63 Å, 4 Zn at 2.63 Å and 6 Rh at 3.04 Å", "Rh": "4 Zn at 2.63 Å, 4 Nb at 2.63 Å and 6 Fe at 3.04 Å", "Zn": "4 Fe at 2.63 Å, 4 Rh at 2.63 Å and 6 Nb at 3.04 Å"}, "lowest_mixture_of_other_formulas": [{"formula": "NbRh2Zn", "space_group": "I4/mmm", "share_of_atoms": 0.491, "formation_energy_eV_per_atom": -0.595, "structure_is_from": "OQMD"}, {"formula": "NbFe5", "space_group": "F-43m", "share_of_atoms": 0.3, "formation_energy_eV_per_atom": -0.019, "structure_is_from": "Alexandria"}, {"formula": "NbZn2", "space_group": "P6_3/mmc", "share_of_atoms": 0.191, "formation_energy_eV_per_atom": -0.232, "structure_is_from": "the Materials Project"}, {"formula": "Nb3Rh", "space_group": "Pm-3n", "share_of_atoms": 0.018, "formation_energy_eV_per_atom": -0.315, "structure_is_from": "the Materials Project"}], "energy_above_that_mixture_meV_per_atom": 103}, "structure": {"cell": {"a": 6.084}, "sites": [["Nb", "4a", 0, 0, 0], ["Fe", "4c", 0.25, 0.25, 0.25], ["Rh", "4d", 0.75, 0.75, 0.75], ["Zn", "4b", 0.5, 0.5, 0.5]], "relaxed_in": "r²SCAN", "before_relaxation": {"source": "a calculated one from the Open Quantum Materials Database", "space_group": "F-43m", "cell": {"a": 6.071}, "sites": [["Nb", "4a", 0, 0, 0], ["Fe", "4c", 0.25, 0.25, 0.25], ["Rh", "4d", 0.75, 0.75, 0.75], ["Zn", "4b", 0.5, 0.5, 0.5]]}}, "notes_on_the_results": {"notes": ["The formation energy is relative to bcc Nb, ferromagnetic bcc Fe, fcc Rh and hcp Zn.", "In its magnetic order, a distortion strains the crystal by up to 1.3%, which is averaged out in the structure that is given."]}, "run_times": {"relaxation_and_ground_state": ["The learned potential PET-OMat, first guess at the structure, which DFT may not use (4 atoms): 7 s on 4 vCPUs (Intel Xeon).", "r²SCAN single point, 11 runs: from 5 s (4 atoms, 8×8×8 k-mesh, light settings) to 41 s (16 atoms, 128 k-points, spin-polarised, light settings) on 4 vCPUs (AMD EPYC), summing to 2.9 min.", "r²SCAN single point, 3 runs (spin-polarised): from 26 s (16 atoms, 128 k-points, light settings) to 54 s (16 atoms, 1,024 k-points) on 16 vCPUs (AMD EPYC), summing to 1.9 min.", "r²SCAN relaxation, 5 runs (4 atoms, 9×9×9 k-mesh, spin-polarised): from 11 s (4 steps) to 26 s (7 steps) on 4 vCPUs (AMD EPYC), summing to 90 s.", "r²SCAN relaxation, 6 runs (spin-polarised): from 9 s (4 atoms, 16×16×16 k-mesh, 5 steps) to 33 s (16 atoms, 200 k-points, 6 steps) on 16 vCPUs (AMD EPYC), summing to 99 s.", "r²SCAN single point, 2 runs (spin-polarised, light settings): 11 s (4 atoms, 8×8×8 k-mesh) and 22 s (8 atoms, 256 k-points) on 4 vCPUs (AMD EPYC).", "r²SCAN single point with band energies (16 atoms, 1,024 k-points, bands at 112 k-points, spin-polarised): 76 s on 16 vCPUs (AMD EPYC).", "Together these used 96 vCPU-minutes."]}}